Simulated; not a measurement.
{"material": "Ta on AlSb(110)", "family": "semiconductors under one contact", "design": {"semiconductor": "AlSb", "face": "(110)", "contact": "Ta"}, "name": "Ta on AlSb(110)", "semiconductor": "AlSb", "semiconductor_face": "(110)", "contact": "Ta", "contact_structure": "bcc", "contact_space_group": "Im-3m", "spin": "none, so any magnetic order is left out", "terminating_element": null, "segregated_element": null, "method": "Periodic cells of alternating semiconductor and contact, each with two interfaces and its own orientation of the contact, which takes the strain. The learned potential PET-MAD chose each cell's endings and arrangement. Our DFT code then relaxed all but the semiconductor's middle in r²SCAN (PAW, 480 eV). A barrier joins r²SCAN's Fermi level to the bulk's HSE06 band edges through the electrostatic potential in that middle, with spin–orbit coupling in the valence edge. It and the interface energy are means of the cell's two interfaces. The interface energy is against the bulk semiconductor and the strained contact, whose strain energy is the learned potential's, at the chemical potentials given, which are in the middle of any range that is left free, and against the pure element for any added atoms. That with no reservoir has each cell at the potentials that favour it least, of those that the two crystals allow. A relaxation has settled once its forces are under 0.12 eV/Å and the next step promises under 0.03 eV, or once they are under 0.35 eV/Å and two steps have gained under 0.03 eV.", "check_against_measurements": {"summary": "The calculated electron barriers were compared with 84 published values, for cleanly laid metals and a few silicides on 16 semiconductors, and their difference between two semiconductors under one contact was 0.42 eV off (root mean square), or 0.38 eV without two partly finished cases. Diamond, SiC, GaN and ZnO were then set aside, as their barriers had been 0.6 to 1.2 eV off in separate checks of changing the contact, and on the other eleven it was 0.30 eV off, against 0.58 eV for predicting none, with barriers that were 0.16 eV too low on average, and nearly 0.4 eV on ZnS, ZnTe and CdTe. The difference between two contacts on one III–V crystal was worse than predicting none, and so was that between two nitrides or other such compounds on Si or Ge. On Ge, counting a later comparison, six of the seven contacts that were calculated under 0.35 eV measure 0.49 to 0.60. The ordered alloys, InAs, GaSb, AlSb, AlP, BP, BAs, BeTe, CdSe, the polar faces of CdS, compound contacts on any of these but Si and Ge, hole barriers, interface energies and the effect of changing the face are unchecked.", "properties": {"electron barrier": {"bar": "missed, with an error in a change of 0.42 eV, against a bar of 0.40 and 1.50 for predicting no change, once two partly finished cases are counted", "least_change_taken_as_resolved": "0.45 eV"}}, "failed": {"a barrier's change between two contacts on one III–V crystal": "an error in a change of 0.22 eV, against a bar of 0.40 and 0.17 for predicting no change", "a barrier's change between two nitrides or other such compounds on Si or Ge": "an error in a change of 0.36 eV, against a bar of 0.40 and 0.26 for predicting no change"}}, "notes": ["every interface is clean and at 0 K; the search lets the outer 3 to 4 Å of each crystal mix, which for a reactive metal can take up most or all of the contact, as that may be only 11 Å thick", "the search is short and can miss the lowest arrangement, and the barriers have no image lowering or band bending", "the k-mesh is shifted to leave out the zone's centre, so states at a band's very edge aren't sampled; a negative barrier means that the Fermi level lies in the band, and its size is rough", "VASP supplied the band edges' small steps from the k-mesh to the true extrema, and the spin–orbit shift"], "electron_barrier_eV": 0.87, "hole_barrier_eV": 0.7, "hse06_band_gap_eV": 1.57, "interface_energy_J_per_m2": 0.89, "interface_energy_with_no_reservoir_J_per_m2": 0.94, "values_are": "means over the cells", "cells_without_a_result": 0, "barrier_standard_error_eV": 0.1, "barrier_standard_error_is": "from the 0.14 eV by which such a contact's cells usually scatter", "chemical_potentials_against_the_elements_eV": {"Al": -0.27, "Sb": -0.27, "Ta": 0.0}, "cells": [{"contact_face": "(211)", "contact_strains_percent": [3.1, -2.1], "area_angstrom2": 108.0, "formula": "Al54Sb50Ta81", "electron_barrier_eV": 0.84, "hole_barrier_eV": 0.73, "interface_energy_J_per_m2": 0.95, "rough_electron_barriers_at_the_semiconductors_upper_and_lower_faces_from_the_field_in_its_middle_eV": [0.79, 0.89], "k_mesh": [4, 2, 1], "largest_force_eV_per_angstrom": 0.071, "relaxation_settled": true, "thickest_mixed_layer_angstrom": 0.1, "contact_atoms": 81, "contact_atoms_over_3.6_angstrom_from_the_semiconductors": 48, "structure_from_the_learned_potential": {"lattice_angstrom": [[4.37, 6.18, 0.0], [-13.11, 6.18, 0.0], [-5.233, 1.275, 39.968]], "species": ["Ta", "Ta", "Ta", "Ta", "Ta", "Ta", "Ta", "Ta", "Ta", "Ta", "Ta", "Ta", "Ta", "Ta", "Ta", "Ta", "Ta", "Ta", "Ta", "Ta", "Ta", "Ta", "Ta", "Ta", "Al", "Al", "Al", "Al", "Al", "Ta", "Sb", "Sb", "Sb", "Al", "Al", "Al", "Sb", "Sb", "Sb", "Al", "Sb", "Sb", "Sb", "Al", "Sb", "Al", "Al", "Sb", "Al", "Al", "Sb", "Al", "Sb", "Al", "Sb", "Sb", "Al", "Al", "Al", "Al", "Al", "Sb", "Sb", "Sb", "Sb", "Al", "Al", "Al", "Al", "Sb", "Sb", "Sb", "Sb", "Al", "Al", "Al", "Al", "Sb", "Sb", "Sb", "Sb", "Al", "Al", "Al", "Al", "Sb", "Sb", "Sb", "Sb", "Al", "Al", "Al", "Al", "Sb", "Sb", "Sb", "Sb", "Al", "Al", "Al", "Al", "Sb", "Sb", "Sb", "Sb", "Al", "Al", "Sb", "Sb", "Sb", "Al", "Sb", "Al", "Sb", "Al", "Sb", "Sb", "Al", "Al", "Sb", "Al", "Sb", "Sb", "Sb", "Al", "Al", "Al", "Al", "Al", "Ta", "Ta", "Ta", "Ta", "Ta", "Ta", "Ta", "Ta", "Ta", "Ta", "Ta", "Ta", "Ta", "Ta", "Ta", "Ta", "Ta", "Ta", "Ta", "Ta", "Ta", "Ta", "Ta", "Ta", "Ta", "Ta", "Ta", "Ta", "Ta", "Ta", "Ta", "Ta", "Ta", "Ta", "Ta", "Ta", "Ta", "Ta", "Ta", "Ta", "Ta", "Ta", "Ta", "Ta", "Ta", "Ta", "Ta", "Ta", "Ta", "Ta", "Ta", "Ta", "Ta", "Ta", "Ta", "Ta"], "cartesian_positions_angstrom": [[-4.592, 9.223, -17.823], [-6.202, 3.814, -17.802], [-0.732, 5.323, -17.732], [-3.461, 4.566, -17.744], [-7.326, 8.45, -17.747], [2.006, 6.102, -17.683], [-10.049, 7.665, -17.679], [0.34, 0.706, -17.66], [-2.207, 7.382, -16.536], [-10.456, 5.103, -16.5], [-4.944, 6.653, -16.538], [-8.807, 10.504, -16.431], [-3.841, 1.997, -16.471], [-1.141, 2.763, -16.424], [-7.658, 5.921, -16.435], [1.603, 3.479, -16.4], [-3.481, 9.541, -15.256], [0.344, 5.66, -15.093], [-2.423, 4.93, -15.058], [-5.121, 4.113, -15.048], [-9.012, 8.018, -14.948], [-6.235, 8.729, -15.049], [3.036, 6.46, -14.888], [-11.74, 7.182, -14.838], [-1.277, 7.653, -14.083], [-4.0, 7.142, -14.069], [-7.918, 10.699, -13.981], [2.541, 3.968, -13.926], [-3.073, 2.424, -13.972], [-6.638, 6.197, -13.898], [-9.477, 5.268, -13.929], [-0.287, 3.194, -13.789], [-6.796, 3.675, -12.662], [-4.208, 4.946, -12.548], [0.041, 5.791, -12.318], [0.072, 0.193, -12.247], [-10.683, 7.991, -12.068], [-6.846, 8.479, -12.272], [-2.333, 1.297, -11.689], [-8.518, 6.365, -11.694], [-2.399, 6.854, -11.663], [-8.706, 11.04, -9.93], [-0.021, 4.574, -9.865], [-2.251, 9.125, -9.884], [-4.381, 4.438, -9.851], [2.252, 3.257, -9.799], [-6.592, 9.468, -9.778], [-8.698, 4.656, -9.658], [-2.151, 3.014, -9.66], [-4.383, 6.127, -7.707], [-10.892, 7.785, -7.682], [-0.028, 6.137, -7.672], [-6.533, 7.75, -7.714], [-13.07, 6.22, -7.626], [-2.21, 7.671, -7.632], [-2.191, 1.462, -7.548], [-8.728, 6.25, -7.552], [-6.555, 9.27, -5.463], [-6.555, 3.09, -5.463], [-10.925, 9.27, -5.463], [-2.185, 3.09, -5.463], [-8.74, 4.635, -5.463], [-4.37, 4.635, -5.463], [-8.74, 10.816, -5.463], [0.0, 4.635, -5.463], [-8.74, 6.18, -3.278], [-4.37, 6.18, -3.278], [0.0, 0.0, -3.278], [0.0, 6.18, -3.278], [-6.555, 7.725, -3.278], [-2.185, 7.725, -3.278], [-10.925, 7.725, -3.278], [-2.185, 1.545, -3.278], [-6.555, 9.27, -1.092], [-6.555, 3.09, -1.092], [-10.925, 9.27, -1.092], [-2.185, 3.09, -1.092], [-8.74, 4.635, -1.092], [-4.37, 4.635, -1.092], [-8.74, 10.816, -1.092], [0.0, 4.635, -1.092], [-8.74, 6.18, 1.092], [-4.37, 6.18, 1.092], [0.0, 0.0, 1.092], [0.0, 6.18, 1.092], [-6.555, 7.725, 1.092], [-2.185, 7.725, 1.092], [-10.925, 7.725, 1.092], [-2.185, 1.545, 1.092], [-6.555, 9.27, 3.278], [-6.555, 3.09, 3.278], [2.185, 3.09, 3.278], [-2.185, 3.09, 3.278], [-8.74, 4.635, 3.278], [-4.37, 4.635, 3.278], [-8.74, 10.816, 3.278], [0.0, 4.635, 3.278], [-8.74, 6.18, 5.463], [-4.37, 6.18, 5.463], [0.0, 0.0, 5.463], [0.0, 6.18, 5.463], [-6.555, 7.725, 5.463], [-2.185, 7.725, 5.463], [-10.925, 7.725, 5.463], [-2.185, 1.545, 5.463], [2.166, 3.338, 7.486], [-6.594, 3.171, 7.534], [-8.771, 4.662, 7.58], [-4.302, 4.5, 7.658], [-0.166, 4.584, 7.67], [-6.595, 9.315, 7.69], [-8.686, 10.963, 7.727], [-2.211, 2.867, 7.723], [-2.642, 7.573, 9.441], [-8.596, 6.464, 9.52], [-10.72, 8.091, 9.694], [1.895, 7.037, 9.783], [-12.856, 6.398, 9.949], [-0.682, 5.764, 10.081], [-6.639, 8.184, 10.226], [-3.427, 4.895, 10.23], [-6.307, 5.016, 10.64], [-0.364, 3.15, 11.48], [-9.6, 5.312, 11.657], [2.382, 3.913, 11.654], [-4.302, 7.083, 11.702], [-8.069, 10.737, 11.774], [-3.228, 2.454, 11.77], [-1.514, 7.846, 11.811], [-0.934, 0.488, 12.552], [0.726, 5.968, 12.605], [-8.547, 8.181, 12.665], [-1.993, 5.164, 12.657], [-11.323, 7.452, 12.671], [-4.688, 4.447, 12.746], [-5.864, 9.054, 12.839], [-7.471, 3.673, 12.909], [-6.112, 6.493, 14.076], [-9.851, 10.342, 14.116], [0.556, 3.433, 14.115], [-3.318, 7.265, 14.163], [-2.158, 2.648, 14.158], [-0.535, 8.049, 14.197], [-7.164, 11.172, 14.217], [-8.809, 5.757, 14.272], [1.778, 6.246, 15.368], [-0.939, 5.478, 15.396], [0.116, 0.862, 15.386], [-7.53, 8.537, 15.411], [-10.275, 7.807, 15.412], [-3.666, 4.72, 15.444], [-6.405, 3.954, 15.462], [-4.782, 9.319, 15.477], [1.437, 3.722, 16.787], [-1.279, 2.939, 16.796], [-8.954, 10.664, 16.785], [-5.111, 6.779, 16.816], [-4.0, 2.153, 16.822], [-7.834, 6.026, 16.862], [-2.372, 7.554, 16.826], [-10.591, 5.262, 16.834], [-12.046, 7.344, 18.136], [2.71, 6.566, 18.128], [-9.306, 8.106, 18.137], [-5.461, 4.226, 18.176], [-0.013, 5.785, 18.147], [-3.828, 9.627, 18.183], [-2.734, 5.001, 18.17], [-6.564, 8.861, 18.145], [-8.032, 10.968, 19.472], [2.346, 4.016, 19.47], [-9.662, 5.541, 19.505], [-1.459, 7.848, 19.539], [-0.384, 3.236, 19.498], [-4.181, 7.068, 19.531], [-3.106, 2.454, 19.52], [-6.915, 6.304, 19.514], [-8.379, 8.394, 20.797], [-11.117, 7.638, 20.804], [-5.632, 9.152, 20.828], [-1.832, 5.297, 20.883], [-0.739, 0.698, 20.851], [-4.547, 4.507, 20.888], [0.89, 6.087, 20.842], [-7.27, 3.738, 20.869]]}, "structure_relaxed_in_r2scan": {"lattice_angstrom": [[4.37, 6.18, 0.0], [-13.11, 6.18, 0.0], [-5.333, 1.179, 39.982]], "species": ["Ta", "Ta", "Ta", "Ta", "Ta", "Ta", "Ta", "Ta", "Ta", "Ta", "Ta", "Ta", "Ta", "Ta", "Ta", "Ta", "Ta", "Ta", "Ta", "Ta", "Ta", "Ta", "Ta", "Ta", "Al", "Al", "Al", "Al", "Al", "Ta", "Sb", "Sb", "Sb", "Al", "Al", "Al", "Sb", "Sb", "Sb", "Al", "Sb", "Sb", "Sb", "Al", "Sb", "Al", "Al", "Sb", "Al", "Al", "Sb", "Al", "Sb", "Al", "Sb", "Sb", "Al", "Al", "Al", "Al", "Al", "Sb", "Sb", "Sb", "Sb", "Al", "Al", "Al", "Al", "Sb", "Sb", "Sb", "Sb", "Al", "Al", "Al", "Al", "Sb", "Sb", "Sb", "Sb", "Al", "Al", "Al", "Al", "Sb", "Sb", "Sb", "Sb", "Al", "Al", "Al", "Al", "Sb", "Sb", "Sb", "Sb", "Al", "Al", "Al", "Al", "Sb", "Sb", "Sb", "Sb", "Al", "Al", "Sb", "Sb", "Sb", "Al", "Sb", "Al", "Sb", "Al", "Sb", "Sb", "Al", "Al", "Sb", "Al", "Sb", "Sb", "Sb", "Al", "Al", "Al", "Al", "Al", "Ta", "Ta", "Ta", "Ta", "Ta", "Ta", "Ta", "Ta", "Ta", "Ta", "Ta", "Ta", "Ta", "Ta", "Ta", "Ta", "Ta", "Ta", "Ta", "Ta", "Ta", "Ta", "Ta", "Ta", "Ta", "Ta", "Ta", "Ta", "Ta", "Ta", "Ta", "Ta", "Ta", "Ta", "Ta", "Ta", "Ta", "Ta", "Ta", "Ta", "Ta", "Ta", "Ta", "Ta", "Ta", "Ta", "Ta", "Ta", "Ta", "Ta", "Ta", "Ta", "Ta", "Ta", "Ta", "Ta"], "cartesian_positions_angstrom": [[-4.542, 9.252, -17.843], [-6.157, 3.86, -17.815], [-0.686, 5.363, -17.744], [-3.419, 4.615, -17.773], [-7.298, 8.474, -17.76], [2.037, 6.137, -17.723], [-10.035, 7.7, -17.725], [0.357, 0.726, -17.698], [-2.18, 7.41, -16.533], [-10.476, 5.093, -16.567], [-4.928, 6.703, -16.542], [-8.804, 10.522, -16.431], [-3.813, 2.011, -16.454], [-1.122, 2.779, -16.44], [-7.661, 5.936, -16.474], [1.638, 3.498, -16.397], [-3.504, 9.556, -15.268], [0.338, 5.699, -15.073], [-2.397, 4.939, -15.084], [-5.101, 4.176, -15.047], [-9.03, 8.071, -14.994], [-6.278, 8.773, -15.06], [3.049, 6.471, -14.9], [-11.74, 7.187, -14.905], [-1.276, 7.69, -14.054], [-3.984, 7.144, -14.036], [-7.963, 10.714, -13.941], [2.499, 3.999, -13.889], [-3.057, 2.461, -13.948], [-6.682, 6.23, -13.94], [-9.511, 5.303, -13.98], [-0.257, 3.184, -13.793], [-6.835, 3.741, -12.673], [-4.256, 4.924, -12.525], [0.032, 5.82, -12.309], [0.102, 0.22, -12.221], [-10.666, 7.972, -12.055], [-6.799, 8.402, -12.257], [-2.295, 1.297, -11.698], [-8.498, 6.31, -11.709], [-2.449, 6.822, -11.645], [-8.723, 11.047, -9.901], [-0.026, 4.589, -9.868], [-2.324, 9.04, -9.905], [-4.466, 4.386, -9.855], [2.244, 3.261, -9.799], [-6.628, 9.45, -9.764], [-8.72, 4.623, -9.66], [-2.173, 3.037, -9.681], [-4.394, 6.098, -7.722], [-10.896, 7.786, -7.675], [-0.026, 6.142, -7.677], [-6.541, 7.736, -7.696], [-13.082, 6.233, -7.618], [-2.228, 7.65, -7.611], [-2.2, 1.488, -7.555], [-8.74, 6.235, -7.567], [-6.555, 9.27, -5.463], [-6.555, 3.09, -5.463], [-10.925, 9.27, -5.463], [-2.185, 3.09, -5.463], [-8.74, 4.635, -5.463], [-4.37, 4.635, -5.463], [-8.74, 10.816, -5.463], [0.0, 4.635, -5.463], [-8.74, 6.18, -3.278], [-4.37, 6.18, -3.278], [0.0, 0.0, -3.278], [0.0, 6.18, -3.278], [-6.555, 7.725, -3.278], [-2.185, 7.725, -3.278], [-10.925, 7.725, -3.278], [-2.185, 1.545, -3.278], [-6.555, 9.27, -1.092], [-6.555, 3.09, -1.092], [-10.925, 9.27, -1.092], [-2.185, 3.09, -1.092], [-8.74, 4.635, -1.092], [-4.37, 4.635, -1.092], [-8.74, 10.816, -1.092], [0.0, 4.635, -1.092], [-8.74, 6.18, 1.092], [-4.37, 6.18, 1.092], [0.0, 0.0, 1.092], [0.0, 6.18, 1.092], [-6.555, 7.725, 1.092], [-2.185, 7.725, 1.092], [-10.925, 7.725, 1.092], [-2.185, 1.545, 1.092], [-6.555, 9.27, 3.278], [-6.555, 3.09, 3.278], [2.185, 3.09, 3.278], [-2.185, 3.09, 3.278], [-8.74, 4.635, 3.278], [-4.37, 4.635, 3.278], [-8.74, 10.816, 3.278], [0.0, 4.635, 3.278], [-8.74, 6.18, 5.463], [-4.37, 6.18, 5.463], [0.0, 0.0, 5.463], [0.0, 6.18, 5.463], [-6.555, 7.725, 5.463], [-2.185, 7.725, 5.463], [-10.925, 7.725, 5.463], [-2.185, 1.545, 5.463], [2.144, 3.33, 7.494], [-6.594, 3.193, 7.544], [-8.746, 4.724, 7.611], [-4.282, 4.487, 7.654], [-0.19, 4.584, 7.677], [-6.585, 9.38, 7.678], [-8.716, 10.975, 7.691], [-2.215, 2.824, 7.744], [-2.678, 7.602, 9.441], [-8.522, 6.543, 9.565], [-10.74, 8.06, 9.672], [1.92, 6.974, 9.8], [-12.848, 6.392, 9.934], [-0.731, 5.752, 10.073], [-6.771, 8.471, 10.293], [-3.45, 4.955, 10.23], [-6.264, 5.038, 10.631], [-0.333, 3.132, 11.46], [-9.52, 5.343, 11.688], [2.416, 3.882, 11.646], [-4.309, 7.134, 11.7], [-8.017, 10.698, 11.761], [-3.219, 2.47, 11.722], [-1.518, 7.846, 11.793], [-0.889, 0.451, 12.56], [0.763, 5.982, 12.602], [-8.477, 8.139, 12.808], [-1.947, 5.178, 12.638], [-11.254, 7.441, 12.71], [-4.646, 4.468, 12.772], [-5.799, 9.063, 12.929], [-7.42, 3.689, 12.898], [-6.084, 6.497, 14.131], [-9.827, 10.329, 14.118], [0.596, 3.426, 14.115], [-3.281, 7.277, 14.165], [-2.113, 2.649, 14.123], [-0.474, 8.065, 14.171], [-7.156, 11.146, 14.249], [-8.785, 5.716, 14.341], [1.809, 6.242, 15.365], [-0.901, 5.48, 15.41], [0.141, 0.845, 15.422], [-7.506, 8.521, 15.508], [-10.26, 7.798, 15.462], [-3.625, 4.702, 15.451], [-6.378, 3.923, 15.487], [-4.752, 9.29, 15.557], [1.426, 3.686, 16.789], [-1.271, 2.916, 16.783], [-8.972, 10.628, 16.813], [-5.098, 6.743, 16.839], [-3.988, 2.116, 16.807], [-7.838, 5.982, 16.914], [-2.353, 7.512, 16.83], [-10.602, 5.224, 16.891], [-12.068, 7.303, 18.141], [2.695, 6.538, 18.121], [-9.327, 8.073, 18.165], [-5.461, 4.178, 18.168], [-0.028, 5.749, 18.144], [-3.818, 9.583, 18.204], [-2.737, 4.966, 18.156], [-6.568, 8.823, 18.188], [-8.05, 10.93, 19.49], [2.326, 3.98, 19.466], [-9.678, 5.502, 19.53], [-1.488, 7.809, 19.529], [-0.406, 3.19, 19.504], [-4.198, 7.035, 19.54], [-3.133, 2.42, 19.506], [-6.915, 6.263, 19.534], [-8.425, 8.354, 20.814], [-11.167, 7.605, 20.805], [-5.668, 9.121, 20.856], [-1.888, 5.241, 20.869], [-0.801, 0.642, 20.847], [-4.588, 4.467, 20.882], [0.834, 6.032, 20.812], [-7.302, 3.696, 20.872]]}}, {"contact_face": "(100)", "contact_strains_percent": [-0.8, -6.5], "area_angstrom2": 81.0, "formula": "Al43Sb44Ta65", "electron_barrier_eV": 0.89, "hole_barrier_eV": 0.68, "interface_energy_J_per_m2": 0.83, "rough_electron_barriers_at_the_semiconductors_upper_and_lower_faces_from_the_field_in_its_middle_eV": [0.97, 0.82], "k_mesh": [4, 2, 1], "largest_force_eV_per_angstrom": 0.064, "relaxation_settled": true, "thickest_mixed_layer_angstrom": 0.2, "contact_atoms": 65, "contact_atoms_over_3.6_angstrom_from_the_semiconductors": 39, "structure_from_the_learned_potential": {"lattice_angstrom": [[0.0, 6.18, 0.0], [-13.11, 0.0, 0.0], [5.997, -1.39, 44.781]], "species": ["Ta", "Ta", "Ta", "Ta", "Ta", "Ta", "Ta", "Ta", "Ta", "Ta", "Ta", "Ta", "Ta", "Ta", "Ta", "Ta", "Al", "Al", "Al", "Sb", "Ta", "Sb", "Sb", "Sb", "Sb", "Sb", "Sb", "Al", "Al", "Al", "Al", "Sb", "Sb", "Al", "Al", "Sb", "Sb", "Al", "Al", "Sb", "Sb", "Al", "Al", "Al", "Al", "Sb", "Sb", "Sb", "Al", "Al", "Al", "Sb", "Sb", "Sb", "Al", "Al", "Al", "Sb", "Sb", "Sb", "Al", "Al", "Al", "Sb", "Sb", "Sb", "Al", "Al", "Al", "Sb", "Sb", "Sb", "Al", "Al", "Al", "Sb", "Sb", "Sb", "Al", "Sb", "Al", "Al", "Sb", "Sb", "Al", "Al", "Sb", "Sb", "Sb", "Al", "Al", "Al", "Al", "Sb", "Sb", "Sb", "Sb", "Sb", "Sb", "Al", "Al", "Sb", "Al", "Al", "Ta", "Ta", "Ta", "Ta", "Ta", "Ta", "Ta", "Ta", "Ta", "Ta", "Ta", "Ta", "Ta", "Ta", "Ta", "Ta", "Ta", "Ta", "Ta", "Ta", "Ta", "Ta", "Ta", "Ta", "Ta", "Ta", "Ta", "Ta", "Ta", "Ta", "Ta", "Ta", "Ta", "Ta", "Ta", "Ta", "Ta", "Ta", "Ta", "Ta", "Ta", "Ta", "Ta", "Ta", "Ta", "Ta", "Ta", "Ta"], "cartesian_positions_angstrom": [[0.008, 5.012, -18.08], [-9.848, 5.017, -18.029], [-3.245, 5.017, -18.03], [-3.223, 1.922, -18.015], [-9.868, 1.922, -18.014], [-6.546, 1.931, -17.981], [0.009, 1.923, -17.987], [-6.546, 5.011, -17.943], [-4.805, 3.426, -16.286], [-8.284, 3.427, -16.286], [-8.256, 0.43, -16.281], [-4.835, 0.433, -16.284], [-1.567, 3.515, -16.267], [-11.526, 3.513, -16.267], [-11.527, 0.338, -16.252], [-1.561, 0.338, -16.252], [-6.543, 1.978, -14.664], [-10.015, 1.933, -14.624], [-3.073, 1.932, -14.624], [-6.544, 4.983, -14.617], [0.012, 1.9, -14.503], [-3.321, 5.012, -14.383], [-9.771, 5.008, -14.38], [0.009, 4.971, -14.273], [-10.975, 1.697, -12.03], [-2.117, 1.693, -12.029], [-6.546, 1.393, -12.024], [-4.217, 6.134, -12.002], [-8.879, 6.135, -12.002], [0.009, 0.053, -11.907], [-6.553, 3.029, -9.898], [-4.371, 4.593, -9.832], [-8.731, 4.595, -9.831], [-2.171, 3.13, -9.783], [-10.933, 3.131, -9.783], [0.004, 4.666, -9.767], [-6.551, 1.554, -7.666], [-4.387, 6.171, -7.651], [-8.72, 6.172, -7.651], [-2.194, 1.538, -7.649], [-10.91, 1.539, -7.649], [0.002, 0.037, -7.6], [-10.925, 3.09, -5.463], [-6.555, 3.09, -5.463], [-2.185, 3.09, -5.463], [-13.11, 4.635, -5.463], [-8.74, 4.635, -5.463], [-4.37, 4.635, -5.463], [-8.74, 0.0, -3.278], [-4.37, 0.0, -3.278], [-13.11, 0.0, -3.278], [-10.925, 1.545, -3.278], [-6.555, 1.545, -3.278], [-2.185, 1.545, -3.278], [-6.555, 3.09, -1.092], [-2.185, 3.09, -1.092], [-10.925, 3.09, -1.092], [-8.74, 4.635, -1.092], [-4.37, 4.635, -1.092], [0.0, 4.635, -1.092], [-4.37, 0.0, 1.092], [-13.11, 0.0, 1.092], [-8.74, 0.0, 1.092], [-6.555, 1.545, 1.092], [-2.185, 1.545, 1.092], [-10.925, 1.545, 1.092], [-2.185, 3.09, 3.278], [-10.925, 3.09, 3.278], [-6.555, 3.09, 3.278], [-4.37, 4.635, 3.278], [0.0, 4.635, 3.278], [-8.74, 4.635, 3.278], [-13.11, 0.0, 5.463], [-8.74, 0.0, 5.463], [-4.37, 0.0, 5.463], [-2.185, 1.545, 5.463], [-10.925, 1.545, 5.463], [-6.555, 1.545, 5.463], [-2.191, 3.098, 7.634], [-8.743, 4.631, 7.649], [-6.565, 3.093, 7.639], [-10.925, 3.093, 7.639], [-4.369, 4.636, 7.655], [-0.008, 4.635, 7.654], [-4.365, 0.051, 9.794], [-0.023, 0.049, 9.793], [-10.912, 1.485, 9.792], [-6.584, 1.487, 9.794], [-2.191, 1.605, 9.856], [-8.748, 6.102, 9.872], [-11.046, 3.052, 11.918], [-6.453, 3.052, 11.921], [-2.193, 3.259, 11.973], [-4.42, 4.77, 12.004], [-13.075, 4.772, 12.006], [-8.748, 4.501, 12.022], [-5.566, 2.046, 14.394], [-11.927, 2.046, 14.392], [-2.19, 2.107, 14.428], [-5.314, 5.165, 14.616], [-12.184, 5.164, 14.62], [-8.745, 2.005, 14.65], [-8.749, 5.165, 14.656], [-2.193, 5.125, 15.031], [-10.442, 3.65, 16.36], [-7.057, 3.654, 16.361], [-10.462, 0.447, 16.362], [-7.039, 0.443, 16.365], [-3.85, 0.613, 16.377], [-0.542, 0.615, 16.378], [-3.89, 3.546, 16.403], [-0.499, 3.545, 16.404], [-2.192, 5.168, 18.059], [-8.75, 2.054, 18.044], [-8.751, 5.153, 18.095], [-12.047, 5.163, 18.139], [-5.45, 5.162, 18.14], [-2.192, 2.078, 18.159], [-12.003, 2.065, 18.157], [-5.494, 2.065, 18.157], [-10.377, 3.611, 19.825], [-7.124, 3.61, 19.823], [-3.826, 3.627, 19.838], [-0.556, 3.628, 19.839], [-10.38, 0.521, 19.824], [-7.121, 0.521, 19.821], [-3.822, 0.523, 19.841], [-0.56, 0.522, 19.843], [-12.021, 2.073, 21.582], [-8.751, 2.07, 21.567], [-5.47, 2.074, 21.57], [-2.186, 2.076, 21.584], [-12.025, 5.163, 21.581], [-8.752, 5.159, 21.56], [-5.466, 5.162, 21.57], [-2.186, 5.165, 21.59], [-0.549, 0.532, 23.336], [-10.387, 0.528, 23.312], [-7.108, 0.528, 23.287], [-3.823, 0.532, 23.315], [-0.548, 3.622, 23.327], [-10.39, 3.619, 23.313], [-7.109, 3.618, 23.295], [-3.82, 3.62, 23.316], [-2.181, 5.168, 25.079], [-12.028, 5.167, 25.078], [-8.742, 5.174, 25.032], [-5.468, 5.175, 25.032], [-2.183, 2.08, 25.076], [-12.025, 2.079, 25.075], [-8.742, 2.067, 25.034], [-5.47, 2.067, 25.034]]}, "structure_relaxed_in_r2scan": {"lattice_angstrom": [[0.0, 6.18, 0.0], [-13.11, 0.0, 0.0], [5.995, -1.386, 44.801]], "species": ["Ta", "Ta", "Ta", "Ta", "Ta", "Ta", "Ta", "Ta", "Ta", "Ta", "Ta", "Ta", "Ta", "Ta", "Ta", "Ta", "Al", "Al", "Al", "Sb", "Ta", "Sb", "Sb", "Sb", "Sb", "Sb", "Sb", "Al", "Al", "Al", "Al", "Sb", "Sb", "Al", "Al", "Sb", "Sb", "Al", "Al", "Sb", "Sb", "Al", "Al", "Al", "Al", "Sb", "Sb", "Sb", "Al", "Al", "Al", "Sb", "Sb", "Sb", "Al", "Al", "Al", "Sb", "Sb", "Sb", "Al", "Al", "Al", "Sb", "Sb", "Sb", "Al", "Al", "Al", "Sb", "Sb", "Sb", "Al", "Al", "Al", "Sb", "Sb", "Sb", "Al", "Sb", "Al", "Al", "Sb", "Sb", "Al", "Al", "Sb", "Sb", "Sb", "Al", "Al", "Al", "Al", "Sb", "Sb", "Sb", "Sb", "Sb", "Sb", "Al", "Al", "Sb", "Al", "Al", "Ta", "Ta", "Ta", "Ta", "Ta", "Ta", "Ta", "Ta", "Ta", "Ta", "Ta", "Ta", "Ta", "Ta", "Ta", "Ta", "Ta", "Ta", "Ta", "Ta", "Ta", "Ta", "Ta", "Ta", "Ta", "Ta", "Ta", "Ta", "Ta", "Ta", "Ta", "Ta", "Ta", "Ta", "Ta", "Ta", "Ta", "Ta", "Ta", "Ta", "Ta", "Ta", "Ta", "Ta", "Ta", "Ta", "Ta", "Ta"], "cartesian_positions_angstrom": [[0.01, 5.009, -18.088], [-9.838, 5.012, -18.034], [-3.25, 5.014, -18.032], [-3.216, 1.91, -17.992], [-9.872, 1.917, -17.995], [-6.544, 1.916, -18.0], [0.011, 1.907, -18.004], [-6.544, 4.996, -17.97], [-4.82, 3.392, -16.313], [-8.266, 3.39, -16.312], [-8.215, 0.448, -16.289], [-4.877, 0.448, -16.288], [-1.566, 3.536, -16.268], [-11.525, 3.541, -16.268], [-11.514, 0.313, -16.252], [-1.575, 0.311, -16.247], [-6.544, 1.988, -14.577], [-10.008, 1.942, -14.654], [-3.084, 1.94, -14.652], [-6.544, 4.914, -14.495], [0.011, 1.892, -14.492], [-3.362, 5.02, -14.39], [-9.727, 5.019, -14.391], [0.01, 4.965, -14.282], [-10.97, 1.695, -12.058], [-2.126, 1.694, -12.057], [-6.548, 1.4, -11.971], [-4.228, 6.142, -11.985], [-8.868, 6.143, -11.985], [0.007, 0.063, -11.911], [-6.55, 3.063, -9.886], [-4.361, 4.602, -9.824], [-8.74, 4.603, -9.824], [-2.167, 3.122, -9.805], [-10.933, 3.122, -9.806], [0.005, 4.668, -9.783], [-6.552, 1.56, -7.662], [-4.378, 6.18, -7.652], [-8.726, 6.18, -7.652], [-2.187, 1.544, -7.648], [-10.918, 1.544, -7.648], [0.003, 0.028, -7.609], [-10.925, 3.09, -5.463], [-6.555, 3.09, -5.463], [-2.185, 3.09, -5.463], [-13.11, 4.635, -5.463], [-8.74, 4.635, -5.463], [-4.37, 4.635, -5.463], [-8.74, 0.0, -3.278], [-4.37, 0.0, -3.278], [-13.11, 0.0, -3.278], [-10.925, 1.545, -3.278], [-6.555, 1.545, -3.278], [-2.185, 1.545, -3.278], [-6.555, 3.09, -1.092], [-2.185, 3.09, -1.092], [-10.925, 3.09, -1.092], [-8.74, 4.635, -1.092], [-4.37, 4.635, -1.092], [0.0, 4.635, -1.092], [-4.37, 0.0, 1.092], [-13.11, 0.0, 1.092], [-8.74, 0.0, 1.092], [-6.555, 1.545, 1.092], [-2.185, 1.545, 1.092], [-10.925, 1.545, 1.092], [-2.185, 3.09, 3.278], [-10.925, 3.09, 3.278], [-6.555, 3.09, 3.278], [-4.37, 4.635, 3.278], [0.0, 4.635, 3.278], [-8.74, 4.635, 3.278], [-13.11, 0.0, 5.463], [-8.74, 0.0, 5.463], [-4.37, 0.0, 5.463], [-2.185, 1.545, 5.463], [-10.925, 1.545, 5.463], [-6.555, 1.545, 5.463], [-2.188, 3.098, 7.639], [-8.743, 4.637, 7.641], [-6.56, 3.1, 7.644], [-10.926, 3.1, 7.644], [-4.365, 4.639, 7.648], [-0.01, 4.639, 7.648], [-4.367, 0.041, 9.807], [-0.013, 0.04, 9.807], [-10.92, 1.5, 9.792], [-6.571, 1.5, 9.791], [-2.19, 1.599, 9.852], [-8.746, 6.143, 9.85], [-11.036, 3.06, 11.922], [-6.46, 3.06, 11.921], [-2.191, 3.254, 11.972], [-4.432, 4.777, 12.027], [-13.062, 4.78, 12.028], [-8.748, 4.518, 11.963], [-5.59, 2.035, 14.411], [-11.906, 2.039, 14.414], [-2.189, 2.105, 14.44], [-5.258, 5.179, 14.661], [-12.239, 5.177, 14.665], [-8.75, 1.923, 14.52], [-8.753, 5.177, 14.558], [-2.19, 5.155, 15.036], [-10.402, 3.669, 16.326], [-7.095, 3.671, 16.319], [-10.445, 0.394, 16.361], [-7.055, 0.39, 16.355], [-3.817, 0.657, 16.402], [-0.567, 0.656, 16.407], [-3.854, 3.52, 16.414], [-0.534, 3.522, 16.422], [-2.191, 5.176, 18.067], [-8.75, 2.032, 18.037], [-8.75, 5.127, 18.085], [-12.056, 5.162, 18.096], [-5.44, 5.158, 18.091], [-2.192, 2.091, 18.195], [-11.991, 2.068, 18.151], [-5.504, 2.068, 18.145], [-10.374, 3.587, 19.812], [-7.123, 3.588, 19.808], [-3.84, 3.651, 19.829], [-0.542, 3.656, 19.834], [-10.384, 0.519, 19.811], [-7.118, 0.514, 19.797], [-3.824, 0.51, 19.835], [-0.552, 0.508, 19.839], [-12.02, 2.067, 21.586], [-8.749, 2.057, 21.561], [-5.475, 2.065, 21.564], [-2.182, 2.077, 21.588], [-12.023, 5.162, 21.59], [-8.748, 5.141, 21.544], [-5.473, 5.158, 21.569], [-2.184, 5.172, 21.611], [-0.547, 0.527, 23.359], [-10.381, 0.52, 23.309], [-7.112, 0.523, 23.303], [-3.823, 0.531, 23.319], [-0.55, 3.615, 23.332], [-10.383, 3.605, 23.31], [-7.11, 3.605, 23.28], [-3.821, 3.609, 23.314], [-2.184, 5.151, 25.095], [-12.016, 5.148, 25.09], [-8.746, 5.177, 25.035], [-5.471, 5.18, 25.037], [-2.189, 2.082, 25.093], [-12.019, 2.08, 25.094], [-8.746, 2.046, 25.041], [-5.459, 2.054, 25.035]]}}], "notes_on_the_results": {"notes": ["the search could add or remove atoms at the chemical potentials given, as if from a reservoir, and the interface energy includes what that gained; had the two crystals been their only source, with pure elements left over, the same cells would give 0.94 J/m², or less if those elements reacted in turn"]}, "run_times": ["structure search with the learned potential PET-MAD, 5 runs (92 to 185 atoms): 307 to 864 s each on 16 vCPUs (AMD EPYC, Intel Xeon).", "r²SCAN relaxation in our DFT code, 2 runs (152 to 185 atoms): 299 to 373 s each on 16 vCPUs (AMD EPYC, Intel Xeon).", "r²SCAN single point in our DFT code (185 atoms): 297 s on 60 vCPUs (AMD EPYC).", "r²SCAN single point in our DFT code (152 atoms): 142 s on 16 vCPUs (AMD EPYC)."]}